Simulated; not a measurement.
{"formula": "Na3Y3NpSe8", "space_group": "R-3m", "property": "refractive index and optical absorption", "method": {"name": "r²SCAN+rVV10 by independent particles, moved to HSE06's gap, without excitons, local fields, phonons or spin–orbit coupling", "program": "dft", "known_error": "We have no test on magnets, and in our tests on 54 other crystals with direct gaps over 1.2 eV, it missed the refractive index measured below the gap by 3% on average."}, "notes": ["In a magnet one shift for all transitions is crude, and those within an ion's own shell, which colour many such crystals, are missing. With Np, spin–orbit coupling could lower the edge by anything from almost nothing to about 1.2 eV, and no value from this spectrum is corrected for that. If p, d or f levels of Np form a band edge, spin–orbit coupling mixes them, which can brighten a weak or forbidden transition, though not one that parity forbids, and can shrink the spread between polarisations. r²SCAN+rVV10 misplaces the f levels of Np, so the transitions from or to them are unreliable.", "Spin–orbit coupling, which is left out, splits a partly filled f shell, and may change the gap and this spectrum markedly.", "The onsets share the error of HSE06's gap. We have no test on such magnets, and in our tests on four magnetic dioxides of actinides HSE06 missed the measured gap by 0.3 eV on average.", "The remaining notes are on the crystal's structure and ground state.", "A partly filled 5f shell has several states in r²SCAN, and a calculation can end in one that is up to 0.1 eV per atom above the lowest, with another gap and another ranking of the magnetic orders.", "The ground state's moments on neptunium are the spins alone, without the orbital moments that spin–orbit coupling brings. The real moments on neptunium, and their order, may be quite different, or they may vanish.", "r²SCAN puts the filled 5f levels of neptunium too high and the empty ones too low, so the real gap may be much wider than r²SCAN's.", "With spin–orbit coupling a gap in r²SCAN+rVV10 is usually too narrow, so it needn't be nearer the real one than the gap without.", "r²SCAN+rVV10 can choose the wrong magnetic order, or give one to a crystal that really has none."], "caution": "Some of these results are doubtful; see the notes after them.", "values": {"refractive_index_at_long_wavelengths": 2.35, "electronic_permittivity": 5.5, "refractive_index_at_589_nm": 2.51, "refractive_index_at_589_nm_by_polarisation": {"across c": 2.59, "along c": 2.35}, "birefringence_at_long_wavelengths": 0.176, "birefringence_at_589_nm": 0.246, "abbe_number": null, "onset_of_direct_absorption_at_1_per_μm_eV": 2.56, "onset_above_band_gap_eV": 0.14, "onset_of_direct_absorption_at_10_per_μm_eV": 3.17, "direct_absorption_at_589_nm_per_μm": 0, "efficiency_of_an_ideal_solar_cell_0.5_μm_thick_by_direct_absorption_percent": 9.8}, "structure": {"cell": {"a": 8.235, "c": 20.565}, "sites": [["Na", "9d", 0.5, 0, 0.5], ["Y", "9e", 0.5, 0, 0], ["Np", "3a", 0, 0, 0], ["Se", "6c", 0, 0, 0.2555], ["Se", "18h", 0.1653, 0.8347, 0.0767]], "relaxed_in": "r²SCAN+rVV10", "starting_structure": "a calculated one from the Alexandria database"}, "ground_state": {"method": "r²SCAN+rVV10", "program": "dft", "energy_above_hull_meV_per_atom": 25, "magnetic_order": "antiferromagnetic"}, "notes_on_the_results": {"notes": ["Every transition is moved up by 0.90 eV, which makes the least direct gap 2.48 eV, as in HSE06. The band gap in HSE06 is 2.42 eV, and without phonons nothing is absorbed between the two.", "The transition across r²SCAN+rVV10's least direct gap is forbidden or nearly so: its Kane energy 2|p|²/m is under 0.01 eV. The first transition at that point whose mean Kane energy is 1 eV or more lies 1.46 eV higher.", "Some polarisation reaches 1 per μm at 2.52 eV, and at 2.78 eV all of them do, a spread of 0.27 eV. By axis, it is first reached at 2.54 eV across c and 2.76 eV along c. In between, the strongest absorption falls back to 0.72 per μm, at 2.72 eV.", "Up to 9 eV, the mean ε₂, smoothed by 0.1 eV, has peaks of 7.7 at 4.7 eV and 8.0 at 7.1 eV.", "The mean index rises by 0.1920 from 656 to 486 nm, for an Abbe number of 7.9, which doesn't count, since the crystal absorbs at or near those wavelengths.", "Sunlight (AM1.5G) offers 7.2 mA/cm² above the band gap of 2.42 eV, of which a film 500 nm thick on a mirror, with no reflection at its front, absorbs 5.0 by direct transitions. With only the radiative loss of a perfect absorber with that gap, a film's efficiency would be 9.8%.", "The order of its spins splits polarisations that the given structure makes alike, so the spread of the onsets is unsure, and the birefringence may owe something to that order.", "The remaining notes are on the crystal's structure and ground state.", "The ground state's band edges weren't searched for again with spin–orbit coupling, so its gap with that may be too wide."]}, "run_times": {"this_property": ["HSE06 single point with band energies, 2 runs (30 atoms, 8 k-points, bands at 6 k-points, spin-polarised): 13 to 19 min each on 32 vCPUs.", "PBEsol+U single point, 2 runs (30 atoms, 4 k-points, spin-polarised): 38 s to 9.5 min each on 4 vCPUs (Intel Xeon).", "PBEsol+U search for the lowest filling of the orbitals (30 atoms, 4 k-points, spin-polarised, light settings): 5.6 min on 4 vCPUs (Intel Xeon).", "r²SCAN+rVV10 single point with independent-particle optics, 2 runs (30 atoms, 60 k-points, spin-polarised): 5.9 min (1 k-point for the optics, 108 empty bands) and 2.2 h (198 empty bands, k·p interpolation between the k-points) on 16 vCPUs (Intel Xeon).", "Together these used 54 vCPU-hours."]}}